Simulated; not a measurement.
{"formula": "MnZrTiSe4", "space_group": "Cm", "property": "relaxed structure and formation energy", "method": {"name": "r²SCAN", "program": "dft", "known_error": "On magnetic metals in our tests, it missed measured formation enthalpies by 0.08 eV per atom and volumes by 2% on average. Its competing phases and elements may have used any of our builds. Put on one zero, their energies agreed within 0.13 meV per atom in nine of ten, but about one magnetic run in fifty ended in another state."}, "notes": ["A learned potential took the relaxation's first steps, and DFT finished it. No distortion of lower symmetry was looked for, except any that an order of spins or orbitals brings, so the crystal may be unstable against one.", "The hull is built from a list of measured and predicted phases of these elements, in the same method. Most of those were relaxed by a learned potential and then loosely by DFT, which in a few left the potential's cell as it was.", "In our tests the cohesive energies of 22 transition metals missed by 0.4 eV per atom on average, and a compound carries its elements' errors in proportion.", "The states at the Fermi level are averaged over about 0.1 eV.", "A label such as Se1 counts that element's sites, in the structure's order.", "Our list of phases has no other structure of this formula, so none was compared.", "A non-collinear magnetic order, of which none was calculated, may be lower.", "Without a U, r²SCAN can turn an insulating sulfide or selenide with moments into a metal, as r²SCAN did GaV₄S₈ in our tests, though most such metals had no gap in HSE06 either.", "r²SCAN can give a metal moments that are too large, or that the real one lacks, and can choose the wrong order."], "caution": "Some of these results are doubtful; see the notes after them.", "structure": {"cell": {"a": 14.024, "b": 3.741, "c": 6.51, "beta": 117.08}, "sites": [["Mn", "2a", 0, 0, 0], ["Zr", "2a", 0.257, 0, 0.2795], ["Ti", "2a", 0.7477, 0, 0.714], ["Se", "2a", 0.1196, 0, 0.4541], ["Se", "2a", 0.3675, 0, 0.0163], ["Se", "2a", 0.6325, 0, 0.9586], ["Se", "2a", 0.8879, 0, 0.5491]], "relaxed_in": "r²SCAN", "before_relaxation": {"source": "a calculated one from the Open Quantum Materials Database", "space_group": "Cm", "cell": {"a": 13.963, "b": 3.688, "c": 6.439, "beta": 117.33}, "sites": [["Mn", "2a", 0, 0, 0], ["Zr", "2a", 0.2504, 0, 0.264], ["Ti", "2a", 0.749, 0, 0.7215], ["Se", "2a", 0.1169, 0, 0.4566], ["Se", "2a", 0.3712, 0, 0.0238], ["Se", "2a", 0.6224, 0, 0.9382], ["Se", "2a", 0.8853, 0, 0.5509]]}}, "values": {"formation_energy_eV_per_atom": -1.323, "energy_above_hull_meV_per_atom": 7, "cohesive_energy_eV_per_atom": 4.71, "band_gap_eV": 0.0, "states_at_fermi_level_per_eV_per_atom": 0.26, "unenhanced_sommerfeld_coefficient_mJ_per_K2_per_mol_of_atoms": 0.62, "density_g_per_cm3": 5.57, "volume_Å3_per_atom": 21.72, "magnetic_order": "ferrimagnetic", "kind_of_order_is_decided_in_this_method": false, "net_moment_μB_per_formula_unit": 3.01, "dimensions_of_bonding": 3, "is_polar": true, "nearest_neighbours_Å": {"Ti–Se": 2.61, "Mn–Se": 2.62, "Zr–Se": 2.64}, "neighbours": {"Mn": "6 Se at 2.62 to 2.73 Å, 1 Ti at 3.16 Å and 1 Zr at 3.21 Å [MnSe₆ octahedron, angles 86 to 93°]", "Zr": "6 Se at 2.64 to 2.79 Å, 1 Mn at 3.21 Å and 2 Ti at 3.44 Å [ZrSe₆ octahedron, angles 83 to 98°]", "Ti": "6 Se at 2.61 to 2.74 Å, 1 Mn at 3.16 Å and 2 Zr at 3.44 Å [TiSe₆ octahedron, angles 85 to 99°]", "Se1": "2 Ti at 2.61 Å, 1 Zr at 2.64 Å and 1 Mn at 2.65 Å", "Se2": "2 Mn at 2.67 Å, 2 Ti at 2.68 Å and 1 Zr at 2.79 Å", "Se3": "2 Mn at 2.73 Å, 1 Ti at 2.74 Å and 2 Zr at 2.76 Å", "Se4": "1 Mn at 2.62 Å, 1 Ti at 2.63 Å and 2 Zr at 2.65 Å"}, "shortest_distances_of_other_pairs_Å": {"Mn–Mn": 3.74, "Zr–Zr": 3.74, "Ti–Ti": 3.74}, "lowest_mixture_of_other_formulas": [{"formula": "Ti3Se4", "space_group": "P6_3/m", "share_of_atoms": 0.333, "formation_energy_eV_per_atom": -1.366, "structure_is_from": "the Materials Project"}, {"formula": "MnZr4Se8", "space_group": "C2/m", "share_of_atoms": 0.309, "formation_energy_eV_per_atom": -1.491, "structure_is_by_analogy": true}, {"formula": "MnSe", "space_group": "F-43m", "share_of_atoms": 0.238, "formation_energy_eV_per_atom": -0.94, "structure_is_from": "the Materials Project"}, {"formula": "Zr2Se3", "space_group": "Cc", "share_of_atoms": 0.119, "formation_energy_eV_per_atom": -1.59, "structure_is_by_analogy": true}], "energy_above_that_mixture_meV_per_atom": 7}, "notes_on_the_results": {"notes": ["Through its 6 Se, Mn shares faces with 1 Zr and 1 Ti, edges with 2 Mn, and corners with 6 Zr and 6 Ti. Through its 6 Se, Zr shares a face with 1 Mn, edges with 2 Zr and 4 Ti, and corners with 6 Mn. Through its 6 Se, Ti shares a face with 1 Mn, edges with 4 Zr and 2 Ti, and corners with 6 Mn.", "The formation energy is relative to antiferromagnetic δ-Mn (lower in r²SCAN than its usual form), ω-Zr (lower in r²SCAN than its usual form), ω-Ti (lower in r²SCAN than its usual form) and trigonal Se.", "The MnSe in the mixture lies 40 meV per atom below its usual form, which is in space group Fm-3m (COD 1541251).", "The magnetic order is undecided, since the lowest states are too close to rank with confidence.", "It has no gap, as the valence and conduction bands overlap, by at least 0.37 eV."]}, "run_times": {"relaxation_and_ground_state": ["The learned potential PET-OMat, first guess at the structure, which DFT may not use (7 atoms): 9 s on 4 vCPUs (Intel Xeon).", "r²SCAN single point (7 atoms, 60 k-points, spin-polarised): 3.4 min on 4 vCPUs (AMD EPYC).", "r²SCAN single point (7 atoms, 288 k-points, spin-polarised, light settings): 32 s on 16 vCPUs (AMD EPYC).", "r²SCAN relaxation, 2 runs (spin-polarised): 22 s (7 atoms, 240 k-points, 7 steps) and 32 s (14 atoms, 144 k-points, 5 steps) on 16 vCPUs (AMD EPYC).", "r²SCAN single point, 15 runs (spin-polarised): from 12 s (7 atoms, 384 k-points, light settings) to 92 s (28 atoms, 100 k-points, light settings) on 16 vCPUs (AMD EPYC), summing to 8.3 min.", "r²SCAN single point with band energies, 6 runs (7 atoms, 768 k-points, spin-polarised): from 28 s (bands at 10 k-points) to 55 s (bands at 433 k-points) on 16 vCPUs (AMD EPYC), summing to 4.0 min.", "Together these used 3.9 vCPU-hours."]}}